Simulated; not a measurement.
{"formula": "FeNi3", "space_group": "R-3m", "property": "electric field gradients and quadrupole couplings", "method": {"name": "r²SCAN", "program": "our DFT code", "known_error": "In our tests on 74 crystals, none a known magnet or with a U, 83 quadrupole couplings lay typically 10% from the measured ones, but small ones can be far off, and in four salts with nearly degenerate d orbitals Fe's Mössbauer splittings were mostly 1.6 to 3 times too large."}, "notes": ["The gradients are for atoms at rest. Vzz is the tensor's principal value of largest size. A coupling is the size of eQVzz/h, for the isotope's tabulated quadrupole moment Q (Stone, IAEA, INDC(NDS)-0833, 2021). A site's number counts its element's sites in the structure's order.", "The gradients are those of the magnetic state, whose order, uneven filling of the orbitals or slight distortion can give a site a gradient or an asymmetry that the structure's symmetry forbids. Where it makes a site's atoms differ, the largest is given. An NQR line leaves out the hyperfine field of that order, which would split it.", "The remaining notes are on the crystal's structure and ground state.", "r²SCAN puts the magnetic metals Cr, Fe and Co too low in energy beside many of their compounds, so one that has been made can seem unstable, most of all where that element is among its competing phases.", "r²SCAN can give a metal moments that are too large, or that the real one lacks, and can choose the wrong order."], "caution": "Some of these results are doubtful; see the notes after them.", "values": {"sites": {"Fe": {"Vzz_1e21_V_per_m2": 2.06, "asymmetry": 0.0}, "Ni1": {"Vzz_1e21_V_per_m2": 0.53, "asymmetry": 0.0, "Vzz_axis": "along c", "isotope": "61Ni", "quadrupole_coupling_size_MHz": 2.08, "highest_NQR_line_MHz": 1.04}, "Ni2": {"Vzz_1e21_V_per_m2": -0.95, "asymmetry": 0.0, "Vzz_axis": "along c", "isotope": "61Ni", "quadrupole_coupling_size_MHz": 3.73, "highest_NQR_line_MHz": 1.86}}}, "structure": {"cell": {"a": 2.481, "c": 24.416}, "sites": [["Fe", "3a", 0, 0, 0], ["Ni", "3b", 0, 0, 0.5], ["Ni", "6c", 0, 0, 0.2495]], "relaxed_in": "r²SCAN", "starting_structure": "a calculated one from the Materials Project"}, "ground_state": {"method": "r²SCAN", "program": "our DFT code", "energy_above_hull_meV_per_atom": 122, "magnetic_order": "ferromagnetic"}, "notes_on_the_results": {"notes": ["By Löwdin's projections, Ni1's d orbitals hold 8.81 electrons, and dxy + dx²−y² − (dxz + dyz)/2 − dz² is 0.00, with z along the axis of Vzz; Ni2's d orbitals hold 8.81 electrons, and dxy + dx²−y² − (dxz + dyz)/2 − dz² is −0.03, with z along the axis of Vzz. These counts move charge from anions to cations, so they compare only between sites with like neighbours, and to about 0.03 electron. A positive imbalance makes Vzz more positive, but uneven p orbitals, which aren't counted, often outweigh it.", "The gradient at Ni1 and Ni2 is less sure than the known error says. In our repeats of gradients over 0.3 × 10²¹ V/m² that passed our other checks, our DFT code's and VASP's sizes differed by over a quarter at 17 of 48 sites of Ni and 12 of 44 of Ir, against 4% of all others.", "At Fe, a coarser mesh of k-points may change the gradient by up to a quarter, or by 0.04 × 10²¹ V/m² where it is small.", "The remaining notes are on the crystal's structure and ground state.", "The crystal lies 122 meV per atom above another structure of this formula, a measured one (COD 9013941) in space group Pm-3m."]}, "run_times": {"this_property": ["Our DFT code, r²SCAN single point with electric field gradients, 2 runs (4 atoms, spin-polarised): 48 s (11,664 k-points) and 1.7 min (27,648 k-points) on 16 vCPUs (AMD EPYC).", "Our DFT code, r²SCAN single point (4 atoms, 5,488 k-points, spin-polarised): 33 s on 16 vCPUs (AMD EPYC).", "Together these used 49 vCPU-minutes."]}}